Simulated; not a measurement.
{"formula": "Ba4Ag2N", "space_group": "I4/mmm", "property": "Bader charges", "method": {"name": "r²SCAN, with Bader's analysis of the density", "program": "our DFT code", "known_error": "In our tests on over 100 crystals, our DFT code's and VASP's mean charges of an element differed by 0.01 e in the median, and by about 0.3 e at most, in perchlorates, where our DFT code's match a calculation with all the electrons."}, "notes": ["A Bader charge is not an oxidation state: in a salt it's usually smaller, and in an alloy it also counts how the atoms share the space.", "Our own script averages the atoms' charges, and gives any maximum of the density on a bond between two like atoms of a non-metal or metalloid to those atoms.", "Electrons between the atoms, as in an electride, count as an atom's unless the density has a maximum there."], "values": {"mean_charges_e": {"Ba": 1.16, "Ag": -1.39, "N": -1.87}, "mean_basin_volumes_Å3": {"Ba": 32.8, "Ag": 52.5, "N": 19.9}}, "structure": {"cell": {"a": 5.535, "c": 16.724}, "sites": [["Ba", "4c", 0, 0.5, 0], ["Ba", "4e", 0, 0, 0.1634], ["Ag", "4e", 0, 0, 0.3666], ["N", "2a", 0, 0, 0]], "relaxed_in": "r²SCAN", "starting_structure": "a calculated one from the Alexandria database"}, "ground_state": {"method": "r²SCAN", "program": "our DFT code", "energy_above_hull_meV_per_atom": 87, "magnetic_order": "none"}, "run_times": {"this_property": ["Our DFT code, r²SCAN single point with Bader charges (7 atoms, 392 k-points): 31 s on 4 vCPUs (Intel Xeon)."]}}